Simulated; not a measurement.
{"formula": "AgSnO(PO4)", "space_group": "C2/c", "property": "point defect", "of": {"defect": "O vacancy", "site": ["O", "8f", 0.1779, 0.4233, 0.9006]}, "method": {"name": "r²SCAN supercell at one k-point, searched from several starting structures in PBEsol, corrected for its size, and set against HSE06's band edges", "program": "VASP 6.6.1, with our DFT code for the band edges and the permittivity, and pydefect 0.10.1 for the correction", "known_error": "Seven anion vacancies' levels were 0.6 eV from measured ones on average; formation energies were 0.5 eV off for Schottky and Frenkel pairs, nearly all in halides, and a like calculation of neutral oxygen vacancies was 0.8 eV off."}, "notes": ["The remaining notes are on the crystal's structure and ground state.", "r²SCAN puts Cu's and Ag's filled d levels too high, so such a compound's gap is typically 0.8 to 1.5 eV too narrow, and can close."], "caution": "Some of these results are doubtful; see the notes after them.", "structure": {"cell": {"a": 6.944, "b": 8.795, "c": 7.253, "beta": 116.1}, "sites": [["Ag", "4e", 0, 0.3363, 0.25], ["Sn", "4a", 0, 0, 0], ["P", "4e", 0, 0.6818, 0.25], ["O", "4e", 0, 0.0827, 0.25], ["O", "8f", 0.0905, 0.2173, 0.6317], ["O", "8f", 0.1779, 0.4233, 0.9006]], "relaxed_in": "r²SCAN", "starting_structure": "a calculated one from the Alexandria database"}, "values": {"host_band_gap_eV": 3.19, "stable_charges": [2, 0, -2], "further_charges_may_be_stable": true, "transition_levels": [{"charges": "+2/0", "above_valence_band_eV": 1.81, "below_conduction_band_eV": 1.38}, {"charges": "0/-2", "above_valence_band_eV": 3.11, "below_conduction_band_eV": 0.08}], "formation_energy_with_fermi_level_at_valence_band_top_eV": {"+2": 0.12, "+1": 2.3, "0": 3.75, "-1": 6.9, "-2": 9.97}, "formation_energy_with_fermi_level_in_mid_gap_eV": 3.32, "growth_for_these_energies": {"chemical_potentials_from_elements_at_0_K_eV": {"O": -0.89}, "in_equilibrium_with": ["the phases into which the crystal would decompose, in its place", "elemental Ag", "solid SnO₂ from the Materials Project", "solid Ag₃PO₄ (structure by analogy)", "solid AgSn₂(PO₄)₃ (structure by analogy)"]}, "capture_of_a_carrier": {"charge_before": 1, "captures": "electron", "zero_phonon_line_eV": 1.74, "relaxation_energy_eV": 1.32, "mean_phonon_energy_meV": 28, "huang_rhys_factor": null, "classical_barrier_to_nonradiative_capture_eV": 0.03, "emission_peak_if_radiative_eV": null, "emission_width_at_300_K_eV": null}}, "ground_state": {"method": "r²SCAN", "program": "our DFT code", "energy_above_hull_meV_per_atom": 30, "magnetic_order": "none"}, "notes_on_the_results": {"notes": ["Charges from +2 to −2 were calculated, in a supercell of 80 atoms whose images lie 10.3 Å apart. There, at one mean-value k-point, away from Γ, VASP relaxed 13 defect structures with PBEsol, and then, with r²SCAN, the best at each charge that the defect held. A relaxation stops, often at its first step in the second functional, once it is predicted to gain under 4 meV more in the first or 8 meV in the second, and that gain is counted. One that runs out of steps may have up to 50 meV left. The size correction (after Kumagai and Oba) uses a static permittivity of 8.1 to 11.5 by axis. Of three sites it is on the one that is lowest at a charge of +2, by 0.40 and 1.14 eV in PBEsol. Its other charges were started only there, and on another site its levels may differ.", "Aligned by the mean electrostatic potential, HSE06's valence-band top lies 0.94 eV below r²SCAN's, and its conduction-band bottom 0.35 eV above r²SCAN's, whose gap is 1.91 eV with the supercell's settings. These values leave out spin–orbit coupling, which narrows the ground state's gap by 0.06 eV. Unless it is said below, a deep level stays put while those edges move, so its depth changes by that edge's shift.", "The level (+2/0) takes more than one electron at once (negative U), and there the charge +1 lies 0.36 eV higher. The level (0/−2) takes more than one electron at once, but there the charge −1 lies 0.04 eV higher, so near that a negative U isn't shown.", "At a charge of +2, one P atom nearby moves 1.0 Å away from the site, and then has 4 O at 1.52 to 1.66 Å. At a charge of 0, its nearest P (at first 1.54 Å away) moves about 0.2 Å inwards. At a charge of −2, one Ag atom nearby moves 1.0 Å towards the site, and then has 5 O at 2.45 to 2.77 Å and 1 P at 2.49 Å.", "By these energies the crystal can't form from O₂ at 1000 K and 1 bar (−1.10 eV for O), so, of the growths that its competing phases allow, the one that needs the least of that gas is taken, whether or not it is the best. These energies put the crystal 30 meV per atom above its competing phases of other formulas, so it is taken as level with them, which narrows the chemical potentials' range or fixes them.", "At a charge of +1 the defect can capture an electron from the conduction-band bottom, which frees 1.74 eV. The atoms then move, by 11.7 amu^½ Å in mass-weighted distance, and give 1.32 eV to phonons, so the emission peaks at 0.42 eV. Of that relaxation, 0.31 eV is the correction for the cell's size, mostly for the ions' polarisation beyond it. The motion and its forces are only those within the cell. By the forces that set off that motion, the phonons' mean energy is 28 meV, and so the Huang–Rhys factor is 46. That makes the band 0.46 eV wide at half its height in the cold, and 0.64 eV at 300 K. The two states' parabolas cross 0.03 eV up, which is the classical barrier to capture without light. Any error in HSE06's gap passes into these energies. This capture is at the level (+1/0), 1.46 eV above the valence-band top and 1.74 eV below the conduction-band bottom. That isn't among the levels above, since the state at a charge of +1 misses being stable by 0.36 eV where it comes nearest. In that state, with one unpaired electron and 74% of the atoms' spin on one Sn, one Ag and two O, one P atom nearby moves 1.1 Å away from the site, and then has 4 O at 1.51 to 1.65 Å. Stiff modes rule the phonons' mean energy, and far softer ones the atoms' motion, so that Huang–Rhys factor can't be trusted. By these energies so much of what the capture frees goes to phonons that it would hardly give light, so its peak and width are only for information. In our tests in GaN, this method's emission peaks were 0.15 to 0.9 eV too low.", "That near the conduction-band bottom, and at so high a charge, (0/−2) may not lie in the gap at all, given the error of the correction for the cell's size.", "The level (0/−2) lies inside r²SCAN's own conduction band, and would leave the gap if it moved with that edge to HSE06's. Only the nearest neighbours are listed, so longer bonds may be left out. HSE06 often makes so wide a gap too narrow, by a few tenths of an eV or, in the widest, by over 2 eV, so levels may lie further from one edge or both than is given, and one just inside the true gap may be missed. The edges' error also passes into the formation energies of charged states, and of those with a shallow or localised carrier."]}, "run_times": {"this_property": ["Our DFT code, r²SCAN single point (16 atoms, 48 k-points): 16 s on 4 vCPUs (Intel Xeon).", "Our DFT code, HSE06 single point with band energies (16 atoms, 48 k-points, bands at 2 k-points): 29 s on 16 vCPUs (AMD EPYC).", "Our DFT code, r²SCAN single point with band energies (16 atoms, 100 k-points, bands at 4 k-points): 20 s on 4 vCPUs (Intel Xeon).", "Our DFT code, r²SCAN DFPT Γ-point phonons, permittivity and Born charges with their ground state (16 atoms, 84 k-points, further k-points of its own for the field's response): 1.9 min on 16 vCPUs (Intel Xeon).", "pydefect, finite-size charge corrections, 15 runs: 2 to 3 s each on 4 vCPUs (AMD EPYC), summing to 32 s.", "Its runs, timed or not, include those on the perfect crystal, and any on an element, but not those behind its hull of competing phases."]}}